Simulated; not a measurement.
{"formula": "MnFe3Co4", "space_group": "P4/mmm", "property": "Bader charges", "method": {"name": "r²SCAN, with Bader's analysis of the density", "program": "our DFT code", "known_error": "In our tests on over 100 crystals, our DFT code's and VASP's mean charges of an element differed by 0.01 e in the median, and by about 0.3 e at most, in perchlorates, where our DFT code's match a calculation with all the electrons."}, "notes": ["A Bader charge is not an oxidation state: in a salt it's usually smaller, and in an alloy it also counts how the atoms share the space.", "Our own script averages the atoms' charges, and gives any maximum of the density on a bond between two like atoms of a non-metal or metalloid to those atoms.", "Electrons between the atoms, as in an electride, count as an atom's unless the density has a maximum there.", "The remaining notes are on the crystal's structure and ground state.", "r²SCAN can give a metal moments that are too large, or that the real one lacks, and can choose the wrong order."], "values": {"mean_charges_e": {"Mn": 0.46, "Fe": 0.26, "Co": -0.31}, "mean_basin_volumes_Å3": {"Mn": 10.7, "Fe": 11.0, "Co": 12.1}}, "structure": {"cell": {"a": 4.022, "c": 5.69}, "sites": [["Mn", "1a", 0, 0, 0], ["Fe", "1b", 0, 0, 0.5], ["Fe", "1c", 0.5, 0.5, 0], ["Fe", "1d", 0.5, 0.5, 0.5], ["Co", "4i", 0, 0.5, 0.2547]], "relaxed_in": "r²SCAN", "starting_structure": "a calculated one from the Alexandria database"}, "ground_state": {"method": "r²SCAN", "program": "our DFT code", "energy_above_hull_meV_per_atom": 0, "magnetic_order": "ferromagnetic"}, "run_times": {"this_property": ["Our DFT code, r²SCAN single point with Bader charges (8 atoms, 864 k-points, spin-polarised): 90 s on 4 vCPUs (AMD EPYC)."]}}